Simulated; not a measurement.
{"film": "amorphous In–Ga–Zn oxide (In:Ga:Zn = 4:1:1)", "defect": "one or two trapped holes", "series": "Trapped holes in amorphous In–Ga–Zn oxide (In:Ga:Zn = 4:1:1), from site to site", "method": "Plane-wave PAW DFT in our DFT code, at the one k-point (¼, ¼, ¼) and at the film's own fixed lattice. r²SCAN found the structures, with the middle of a smooth cutoff at 330 eV in the searches and then at 540 eV. HSE06, DD-PBE0 and HISS are single points at those structures, at 510 eV. DD-PBE0 has 1/ε∞ = 0.257 of exact exchange, by the film's calculated ε∞, and HISS is a double range-separated hybrid. An even number of electrons was relaxed without spin, and then tested for a lower magnetic state in r²SCAN, but not in the hybrids. \"HSE06, relaxed\" is no single point, but has each structure converged again in HSE06. At each charge DFT relaxed starting structures about the site. Where a first round of those gave a form of the wanted sort, with an even number of electrons, a learned potential proposed more. The lowest form of that sort was taken, which needn't be the lowest in the cell. Where hops were searched, it then settled, step by step, into any lower minimum that it reaches with its charge kept, either over less than 0.2 eV or, if that minimum is no hop away, by a way no higher than its lowest hop. The film wasn't annealed about it. No atom comes or goes, and charge 0 is the perfect film. At +2 two O are bonded, as a peroxide. The first starts lay within about 3.5 Å of the chosen O, and were followed wherever they relaxed to. At +1 one hole is trapped, within 4.2 Å of the chosen O, and may lie on other atoms. A single hole counts as trapped if two atoms have at least 0.45 of its spin in r²SCAN, by Hirshfeld's moments. r²SCAN tends to spread a hole, and to distort the film too little about it. It may find none where a hybrid would, and the hybrids' single points may bind one too weakly. That, or a missed form, would make the correlation energy U too low. So a hole was also relaxed in HSE06 directly, with the metals pushed back from one O near the defect, and the spin set there. It began from r²SCAN's lowest minimum, or from the form with no hole, and r²SCAN's starts may include its result. In \"HSE06, relaxed\", levels and comparisons between sites take the lower of the two forms, unless that hole went over 4.2 Å away. Where it's over 0.1 eV the lower, those comparisons leave out the other methods' values that involve this charge, as a film's means always do. They leave out those values in every method where HSE06's hole didn't stay at the defect, and r²SCAN's lies over 0.2 eV above one that spread or went elsewhere. A formation energy has the Fermi level at the same method's conduction edge and has Kumagai and Oba's correction for a charge's images. A level (q/q′) is the Fermi level at which those charges' lowest forms tie. Unless they say otherwise, levels are counted from the same method's conduction edge in the perfect cell, with its atoms at rest, so a positive one is in the band. The valence edge is that cell's highest filled level, and a level under it means that the holes would rather be in the band. Two charges' forms may lie at different places, and what is calculated from both then includes the energy of that move. The edges are from a 2×2×2 mesh through Γ. Electrons that spread over more than a quarter of the atoms are the band's, and give no value. Atoms' charges and spins, lengths and harmonic wavenumbers are r²SCAN's, the last with all but the defect's own atoms held. A free energy adds the ideal gases, those atoms' modes and an O₂'s spin states, less the chosen O's three modes for each O of the film that those atoms include or replace, and no other change in the film's vibrations or edges. To see whether the glass itself had relaxed, each of r²SCAN's forms was undone and relaxed, which can miss a gain. A form one hop away wasn't, and may include one. It's the end of a hop that was recorded, and others may end lower. In, Ga and Zn count as bonded to O, F or N within 2.65, 2.35 and 2.5 Å, and to Cl within 0.35 more. Two anions are bonded within 2.1 Å, or 2.3 with Cl. A metal's count of O leaves out an added O₂. Its bond to O is broken or made if it passes that length by 0.15 Å on both sides. Coordinates are in Å from the middle of the defect's anions, or from the O that has most of a lone hole, as are a form's distances to the chosen site and to other forms. The film's change leaves out any atom that is added or taken out, with its bonds.", "film's_making": "The film is modelled by 7 cubic, periodic and stoichiometric cells of 174 atoms, with no surface and no hydrogen of their own. A learned potential cooled each from a melt, at 10 K/ps from 1,900 to 700 K, at no pressure. 1 more of this film's cells was dropped for beginning to crystallise. r²SCAN relaxed the cells to zero pressure, though a cube keeps a shear stress of about 1 GPa, and aged them: it put a vacancy (neutral, and +2) or a proton at each O, or a hydride beside each metal atom, relaxed, undid that and relaxed again, and kept any form that was over 0.04 eV lower with no O–O or metal–metal bond. A wider search can still find lower ones. A sputtered or ALD film isn't made so, and its structure may differ.", "known_errors": "At 30 sites of ten such defects in three compositions, r²SCAN's search was repeated with up to twice the starts and other random shakes. Of their 55 forms, 51 kept their energy within 0.05 eV. The other four differed by 0.3 to 0.5 eV (20 to 35% of r²SCAN's mean gap), two each way, so a search can miss a lower form. In cells four times as large, relaxed again in r²SCAN at the lower cutoff and with no new search, 55 formation energies moved by 0.13 eV, and 39 levels by 0.12 (root mean squares; both about 9% of that gap). Those of charged added O, of two holes and of two trapped electrons moved by up to 0.5. One lone hole spread further there. At the same structures, 16 r²SCAN levels differed in VASP by 0.04 eV, and 47 formation energies by 0.08 (root mean squares; 3 and 6% of that gap). From each method's conduction edge, 27 two-electron levels of added O, and of N, F or Cl in an O's place, lay on average 0.60 eV higher in r²SCAN than in the RPA with G₀W₀'s edge, and 0.42 higher in HSE06 (20 and 14% of G₀W₀'s gap). DD-PBE0's and HISS's differed from the RPA's by 2 and 4% of it (root mean squares).", "lab_check": "No energy or level of this defect in an amorphous film was compared with a measurement, so those and their trends with composition are unchecked. We found no sound measured energy of a peroxide of In, Ga or Zn. In crystals, the enthalpies of making Li₂O₂, SrO₂ and BaO₂ from their metals' oxides and O₂ were compared with measured ones, at 298 K and with r²SCAN's harmonic modes. HSE06's were too high by 0.29 eV for each added O (a root mean square; 49% of their size), which misses our bar of 0.2 eV, DD-PBE0's by 49%, HISS's by 41% and r²SCAN's by 27%. HSE06's changes between metals were off by 17% of the measured changes, within our bar of 50%. In crystalline β-Ga₂O₃ a spin resonance is put down to a hole that traps itself on one O, though that is disputed. r²SCAN's search found none there, which is a miss. HSE06's direct relaxation was added after that, and so doesn't count, but traps one, with its level 0.14 eV (3% of the gap) over the valence edge. HSE06's gap of amorphous InGaZnO₄ is 21% under measured ones, and DD-PBE0's and HISS's are 8 to 9% over.", "cell": {"atoms": "In48 Ga12 Zn12 O102", "side_Å": 13.18, "film's_density_g/cm³": 6.37}, "site": "cell 3, site 148, an O that was chosen for having the largest share of its cell's highest filled level in r²SCAN", "that_O_in_the_perfect_film": {"its_metals_(and_how_many_O_each_has)": "Zn at 1.92 Å (4 O), Zn at 1.92 Å (4 O), In at 2.04 Å (5 O)", "Bader_charge_e": -1.26, "electron's_potential_energy_over_the_mean_at_O_eV": 0.36, "atoms_within_3.5_Å_of_it_xyz": "O 0.00 0.00 0.00; Zn 1.75 -0.80 0.10; Zn 0.12 1.78 -0.72; In -1.00 -0.34 1.74; O -1.60 1.71 -1.73; O 1.16 -2.71 -0.12; O 2.68 0.45 1.45; O 0.64 2.85 0.99; O -2.12 1.73 1.58; O -1.42 -2.48 1.52; In -0.38 -1.29 -2.95; Zn 1.44 1.64 2.42; O -1.75 -2.16 -1.76; In -3.03 1.35 -0.29; O 0.80 0.29 -3.27; O 0.26 0.22 3.38; O 3.22 -0.03 -1.14"}, "cell's_gap_eV": {"r²SCAN": 1.34, "HSE06": 2.36, "DD-PBE0": 3.12, "HISS": 3.26, "HSE06, relaxed": 2.43}, "calculated_static_permittivity_in_the_correction": 14.0, "charges": [{"charge": "+2", "starting_structures": "51, of which 2 shared their charge with a band, or had no bond to hold it", "it_is": "a peroxide ion", "bonds": ["O–O at 1.509 Å"], "its_anions": [{"atom": "O", "its_metals_(and_how_many_O_each_has)": "Zn at 2.01 Å (5 O), Zn at 2.02 Å (4 O)", "Bader_charge_e": -0.68}, {"atom": "O", "its_metals_(and_how_many_O_each_has)": "Zn at 2.09 Å (5 O), In at 2.13 Å (6 O), Zn at 2.35 Å (5 O)", "Bader_charge_e": -0.71}], "from_the_chosen_site_Å": 1.14, "film's_change": {"furthest_move": "O by 1.41 Å", "move_over_0.5_Å": "4 O and 3 In", "bonds_broken": "6 In–O", "bonds_made": "4 In–O and 2 Zn–O"}, "atoms_within_3.5_Å_xyz": "O 0.08 0.73 0.15; O -0.08 -0.73 -0.15; Zn 0.08 0.88 -1.85; Zn 1.35 0.72 1.73; Zn 1.67 -1.44 -1.03; In -0.26 -2.04 1.51; O 2.62 -0.33 0.64; O 0.39 -0.61 2.90; O 0.90 -0.65 -2.83; O -1.72 0.93 -2.50; O -2.79 1.61 0.83; In -3.14 0.73 -1.01", "its_own_atoms'_wavenumbers_cm⁻¹": [833, 467, 438, 296, 262, 193], "formation_energy_eV": {"r²SCAN": 2.36, "HSE06": 2.53, "DD-PBE0": 3.19, "HISS": 3.32, "HSE06, relaxed": 2.6}, "of_which_the_images'_correction_in_r²SCAN_eV": 0.37}, {"charge": "+1", "starting_structures": "11, of which 10 spread the hole over many atoms", "atoms_with_at_least_0.1_of_the_hole's_spin": [{"atom": "O", "its_metals_(and_how_many_O_each_has)": "Zn at 1.99 Å (5 O), Zn at 2.08 Å (5 O), In at 2.11 Å (6 O)", "Bader_charge_e": -0.96, "spin": 0.54}, {"atom": "O", "its_metals_(and_how_many_O_each_has)": "Zn at 2.02 Å (4 O), Zn at 2.07 Å (5 O), In at 2.19 Å (5 O), In at 2.32 Å (5 O)", "Bader_charge_e": -1.23, "spin": 0.1, "from_the_first_Å": 2.84}], "from_the_chosen_site_Å": 0.52, "film's_change": {"furthest_move": "O by 1.27 Å", "move_over_0.5_Å": "3 O and 2 In", "bonds_broken": "4 In–O", "bonds_made": "3 In–O and 2 Zn–O"}, "atoms_within_3.5_Å_xyz": "O 0.00 0.00 0.00; Zn 1.71 -0.66 -0.78; Zn 0.14 1.64 -1.27; In -0.21 -1.24 1.69; O 0.91 0.12 -2.54; O 0.60 2.74 0.42; O 2.67 0.45 0.91; Zn 1.42 1.61 1.88; O 1.13 -2.60 -0.63; O 0.44 0.21 3.07; O -1.60 1.69 -2.19; O -1.44 -2.78 1.03; O -2.48 2.16 1.01; O -3.43 -0.55 -0.06; In -3.10 1.41 -0.81", "formation_energy_eV": {"r²SCAN": 1.29, "HSE06": 1.68, "DD-PBE0": 2.01, "HISS": 2.05, "HSE06, relaxed": 1.6}, "of_which_the_images'_correction_in_r²SCAN_eV": 0.12, "the_hole_as_it_relaxed_in_HSE06_directly,_with_that_method's_lengths_and_spins": {"atoms_with_at_least_0.1_of_the_hole's_spin": [{"atom": "O", "its_metals_(and_how_many_O_each_has)": "Zn at 2.12 Å (5 O), In at 2.15 Å (6 O), Zn at 2.17 Å (5 O)", "spin": 0.86}], "from_the_chosen_site_Å": 0.59, "from_the_other_charges'_forms_Å": {"+2": 0.8}, "film's_change": {"furthest_move": "In by 1.35 Å", "move_over_0.5_Å": "2 In and 3 O", "bonds_broken": "4 In–O", "bonds_made": "3 In–O and 2 Zn–O"}, "formation_energy_eV": {"HSE06, relaxed": 1.6}}}], "between_the_charges'_forms_in_r²SCAN_Å": {"+2 and +1": 0.8}, "levels_from_the_conduction_edge_eV": {"(+2/0)": {"r²SCAN": -1.18, "HSE06": -1.27, "DD-PBE0": -1.6, "HISS": -1.66, "HSE06, relaxed": -1.3}, "(+2/+1)": {"r²SCAN": -1.06, "HSE06": -0.85, "DD-PBE0": -1.18, "HISS": -1.27, "HSE06, relaxed": -0.99}, "(+1/0)": {"r²SCAN": -1.29, "HSE06": -1.68, "DD-PBE0": -2.01, "HISS": -2.05, "HSE06, relaxed": -1.6}}, "those_levels_over_the_valence_edge_eV": {"(+2/0)": {"r²SCAN": 0.16, "HSE06": 1.1, "DD-PBE0": 1.52, "HISS": 1.6, "HSE06, relaxed": 1.13}, "(+2/+1)": {"r²SCAN": 0.27, "HSE06": 1.51, "DD-PBE0": 1.94, "HISS": 1.99, "HSE06, relaxed": 1.44}, "(+1/0)": {"r²SCAN": 0.04, "HSE06": 0.68, "DD-PBE0": 1.11, "HISS": 1.21, "HSE06, relaxed": 0.83}}, "correlation_energy_U,_the_second_electron's_level_less_the_first's_eV": {"r²SCAN": -0.23, "HSE06": -0.82, "DD-PBE0": -0.83, "HISS": -0.78, "HSE06, relaxed": -0.61}, "notes": ["At charge +1, the film doesn't go back once the defect is undone, but in r²SCAN stays 0.11 eV over where it began."], "note_on_the_runs": "A run of rough relaxations has up to four, with the time of all and the steps of the longest.", "run_times": ["rough r²SCAN relaxations of a search, in our DFT code, 32 runs (174 atoms): 85 to 3,633 s each on 4 vCPUs (AMD EPYC, Intel Xeon).", "relaxations with a learned potential, and not DFT (174 atoms): 8 s on one shared H100.", "r²SCAN relaxation and single point, in our DFT code, 4 runs (174 atoms): 209 to 813 s each on 8 vCPUs (AMD EPYC, Intel Xeon).", "single points in HSE06, DD-PBE0, HISS, with the search for lower states, in our DFT code, 2 runs (174 atoms): 60 to 141 s each on one H100.", "HSE06 relaxation and single point, in our DFT code, 3 runs (174 atoms): 26 to 67 s each on one H100.", "r²SCAN force constants by finite differences, in our DFT code, 2 runs (174 atoms): 420 to 1,044 s each on 8 vCPUs (Intel Xeon).", "rough r²SCAN relaxations of a search, in our DFT code (174 atoms): 46 s on 8 vCPUs (AMD EPYC).", "single points in HSE06, DD-PBE0, HISS, with the search for lower states, in our DFT code (174 atoms): 44 s on one H200.", "HSE06 relaxation and single point, in our DFT code (174 atoms): 23 s on one H200.", "single points in r²SCAN, HSE06, DD-PBE0, HISS, with the search for lower states, in our DFT code (174 atoms): 149 s on one H200.", "single points in HSE06, with the search for lower states, in our DFT code (174 atoms): 43 s on one H200."]}